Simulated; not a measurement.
{"formula": "CuPd2F6", "space_group": "P4_2/mnm", "property": "dielectric response", "method": {"name": "r²SCAN finite displacements for the vibrations and the Born charges, by forces and Berry phases, and HSE06 perturbation theory for the electronic permittivity, at 0 K, in its magnetic order", "program": "dft", "known_error": "In our tests of this method on magnetic insulators in which HSE06 gave a value, most of them with a U, the electronic permittivity was typically 5% from the measured one (12 crystals, whose mean errors reached 10%), and the static one typically 7% (15, many measured at room temperature, whose mean errors reached 21%), but no tested crystal had a moment on a 4d or 5d metal."}, "notes": ["Perturbation theory here doesn't take r²SCAN with spin, so the electronic permittivity is HSE06's, on the same structure.", "The indices and the reflectance, at normal incidence, hold well below the gap and above the vibrations, and the polarisability is by Clausius and Mossotti's relation. A single permittivity is a mean over directions, and the single index and the reflectance follow from the mean electronic permittivity. The principal indices are listed lowest first, and the birefringence is their spread.", "Tensors have x along a and y in the plane of a and b, and a Born tensor is that of the atom at its site's listed position, with a row for each direction of the field. An element's sites are numbered in the structure's order.", "The listed frequencies are harmonic, at Γ and transverse, with each degenerate set given once, and a negative one is imaginary. Stability away from Γ wasn't calculated.", "The remaining notes are on the crystal's structure and ground state.", "r²SCAN can choose the wrong magnetic order, or give one to a crystal that really has none."], "caution": "Some of these results are doubtful; see the notes after them.", "structure": {"cell": {"a": 4.846, "c": 9.968}, "sites": [["Cu", "2a", 0, 0, 0], ["Pd", "4e", 0, 0, 0.3355], ["F", "4f", 0.2801, 0.2801, 0], ["F", "8j", 0.3096, 0.3096, 0.3368]], "relaxed_in": "r²SCAN", "starting_structure": "a calculated one from the Alexandria database"}, "values": {"static_permittivity": null, "electronic_permittivity": 3.03, "ionic_permittivity": null, "refractive_index": 1.74, "principal_refractive_indices": [1.74, 1.74, 1.742], "birefringence": 0.002, "reflectance_below_the_gap": 0.073, "electronic_polarisability_Å3_per_formula_unit": 11.3, "static_permittivity_tensor": null, "electronic_permittivity_tensor": [[3.03, 0, 0], [0, 3.03, 0], [0, 0, 3.03]], "born_charges_e": [{"site": "Cu", "mean": 2.38, "tensor": [[2.44, 0.42, 0], [0.42, 2.44, 0], [0, 0, 2.26]]}, {"site": "Pd", "mean": 2.34, "tensor": [[2.29, 0.26, 0], [0.26, 2.29, 0], [0, 0, 2.43]]}, {"site": "F1", "mean": -1.18, "tensor": [[-1.19, -0.75, 0], [-0.75, -1.19, 0], [0, 0, -1.17]]}, {"site": "F2", "mean": -1.17, "tensor": [[-1.16, -0.66, 0.11], [-0.66, -1.16, 0.11], [0.14, 0.14, -1.19]]}], "infrared_active_frequencies_cm-1": [75, 161, 181, 196, 220, 230, 298, 300, 331, 401, 423, 461], "permittivity_that_each_adds": null, "other_optical_frequencies_cm-1": [-64, 39, 94, 119, 125, 132, 154, 160, 171, 182, 187, 199, 202, 203, 280, 320, 330, 338, 355, 391, 396, 424, 430, 447, 468], "highest_polar_longitudinal_frequency_cm-1": 523}, "ground_state": {"method": "r²SCAN", "program": "dft", "energy_above_hull_meV_per_atom": 24, "magnetic_order": "antiferromagnetic"}, "notes_on_the_results": {"notes": ["The static permittivity is too unsure to count as a result. A vibration at Γ is imaginary, at 64i cm⁻¹, so in r²SCAN the crystal would distort, unless zero-point motion or heat holds it. The ions' response holds only at a minimum. Moving the atoms along the vibration at 64i cm⁻¹ would lower the space group to P2_1/c or C2/m, or further, depending on how its components are combined. As calculated, the static permittivity would be 5.78 in the plane of a and b and 5.84 along c, with a mean of 5.80.", "The lowest optical vibration's kinetic energy is 73% F and 27% Pd, and the highest one's 98% F.", "By site, the lowest vibration's kinetic energy is 73% F2 and 27% Pd.", "Where the gap without exact exchange is narrow or closed, as it is here, HSE06's electronic permittivity can be far off.", "The structure's symmetry forbids piezoelectricity.", "For comparison, the crystal was relaxed again and calculated wholly in PBEsol, with a U of 7 eV on Cu and 3.5 eV on Pd. Its volume there is 0.2% smaller. Its gap on the k-mesh is then 1.56 eV. That gives a mean electronic permittivity of 3.77 and no firm static one, with the lowest vibration at 67i cm⁻¹. That relaxation, and any run in PBEsol with phonons or Berry phases, count in this record's times, but not in its values.", "The remaining notes are on the crystal's structure and ground state.", "Without a U, the gap in r²SCAN of a compound with moments on an open d shell can be several times too narrow."]}, "run_times": {"this_property": ["r²SCAN finite-difference Γ-point phonons with their ground state (18 atoms, 192 k-points, spin-polarised): 11 min on 16 vCPUs (Intel Xeon).", "r²SCAN single point with Berry-phase polarisation, 13 runs (18 atoms, 256 k-points, spin-polarised): 21 to 84 s each on 16 vCPUs, summing to 8.4 min.", "HSE06 single point (18 atoms, 75 k-points, spin-polarised): 54 s on 16 vCPUs (AMD EPYC).", "HSE06 DFPT permittivity and Born charges with their ground state (18 atoms, 75 k-points, further k-points of its own for the field's response, spin-polarised): 8.1 min on 32 vCPUs (AMD EPYC).", "PBEsol+U single point, 5 runs (18 atoms, spin-polarised): from 12 s (32 k-points, light settings) to 26 s (192 k-points) on 4 vCPUs (AMD EPYC), summing to 90 s.", "PBEsol+U search for the lowest filling of the orbitals, 2 runs (18 atoms, 18 k-points, spin-polarised, light settings): 10 to 82 s each on 4 vCPUs (AMD EPYC).", "PBEsol+U relaxation (18 atoms, 75 k-points, spin-polarised, 5 steps): 13 s on 16 vCPUs (AMD EPYC).", "PBEsol+U single point with band energies, 2 runs (18 atoms, 192 k-points, spin-polarised): 16 s (bands at 24 k-points) and 17 s (bands at 66 k-points) on 16 vCPUs (AMD EPYC).", "PBEsol+U DFPT Γ-point phonons, permittivity and Born charges with their ground state (18 atoms, 64 k-points, further k-points of its own for the field's response, spin-polarised): 3.6 min on 16 vCPUs (Intel Xeon).", "Together these used 11 vCPU-hours."]}}